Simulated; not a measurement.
{"formula": "TlCeIn2Cl6", "space_group": "R3", "property": "effective masses", "method": {"name": "r²SCAN+U without spin–orbit coupling or phonons, as the bare bands' conductivity masses, averaged over each edge's carriers at 300 K", "program": "The DFT code and BoltzTraP2 26.3.1"}, "notes": ["A carrier's mass is the harmonic mean over directions.", "The distance to the next band is the least at one k-point, among the states within 0.1 eV of the edge.", "A density-of-states mass is that of one band with both spins which would hold as many carriers.", "Spin–orbit coupling on its heavy atoms can change the masses markedly.", "The moments are held in their order, which a real crystal may have lost at 300 K. Another order, even of nearly the same energy, can halve or double a heavy mass.", "Values are capped at 50 mₑ. A heavier mass is only rough, and the interpolation's noise can make it far too light.", "These masses can depend strongly on the U, and with the same U two codes differed by a quarter in one of our tests. Real carriers in such a crystal may hop as small polarons, which are left out.", "Coordinates of k are in the reciprocal axes of the conventional cell.", "The remaining notes are on the crystal's structure and ground state.", "In our tests on UO₂, CeO₂ and CeF₃, the gap in r²SCAN+U was about 1 to 3 eV too narrow (against the measured gaps in Chen and Kaltsoyannis, J. Phys. Chem. C 126, 11426, 2022; Lukens et al., Chemical Science, 2023; and Itoh et al., Journal of Luminescence, 2009).", "r²SCAN+U can choose the wrong magnetic order, or give one to a crystal that really has none."], "caution": "Some of these results are doubtful; see the notes after them.", "values": {"electron_mass_mₑ": "over 50", "electron_masses_by_direction_mₑ": {"in the ab plane": "over 50", "along c": "over 50"}, "electron_density_of_states_mass_mₑ": 37, "effective_density_of_conduction_states_at_300_K_per_cm3": 5.5e+21, "conduction_bottom_at": "near k = (0.63, −0.31, 0.56)", "distance_to_the_next_conduction_band_of_its_spin_eV": 0.0, "distance_to_the_conduction_bottom_of_the_other_spin_eV": 0.78, "hole_mass_mₑ": "over 50", "hole_masses_by_direction_mₑ": {"in the ab plane": "over 50", "along c": "over 50"}, "hole_density_of_states_mass_mₑ": 20, "effective_density_of_valence_states_at_300_K_per_cm3": 2.3e+21, "valence_top_at": "Γ", "distance_to_the_next_valence_band_of_its_spin_eV": 0.73, "distance_to_the_valence_top_of_the_other_spin_eV": 0.72}, "structure": {"cell": {"a": 8.046, "c": 18.245}, "sites": [["Tl", "3a", 0, 0, 0], ["Ce", "3a", 0, 0, 0.4806], ["In", "3a", 0, 0, 0.2572], ["In", "3a", 0, 0, 0.771], ["Cl", "9b", 0, 0.4073, 0.218], ["Cl", "9b", 0.0754, 0.6663, 0.0447]], "relaxed_in": "r²SCAN+U (U = 1 eV on Ce)", "starting_structure": "a calculated one from the Alexandria database"}, "ground_state": {"method": "r²SCAN+U", "program": "dft", "energy_above_hull_meV_per_atom": 54, "magnetic_order": "ferromagnetic", "kind_of_order_is_decided_in_this_method": false}, "notes_on_the_results": {"notes": ["The conduction band comes within 0.02 eV of its bottom at the zone-boundary point k = (0, 0, 1.5) too.", "Electrons, whose edge lies at a point near k = (0.63, −0.31, 0.56): 590 mₑ in the ab plane and 470 along c, with a harmonic mean of 540. Their band comes within 0.02 eV of that edge at the zone-boundary point k = (0, 0, 1.5), where the gap counts as direct. Their density-of-states mass, that of one band with both spins which would hold as many carriers as all their valleys do, is 36.5 mₑ. At the edge's own wavevector, the next band of its spin lies 0.01 eV higher. Among the states within 0.1 eV of the edge, that vertical distance falls to zero. The other spin's edge lies about 0.78 eV higher.", "The valence band comes within 0.02 eV of its top at the zone-boundary point k = (0, 0, 1.5) too.", "Holes, whose edge lies at Γ: 960 mₑ in the ab plane and 62000 along c, with a harmonic mean of 1400. Their band comes within 0.02 eV of that edge at the zone-boundary point k = (0, 0, 1.5), where the gap counts as direct. Their density-of-states mass, that of one band with both spins which would hold as many carriers as all their valleys do, is 20.3 mₑ. At the edge's own wavevector, the next band of its spin lies 0.76 eV lower. Among the states within 0.1 eV of the edge, that vertical distance falls to about 0.73 eV. The other spin's edge lies about 0.72 eV lower.", "HSE06 puts the conduction bottom near k = (0.33, 0, 1.33), so the electrons' masses may differ from these.", "HSE06 puts the valence top at zone-boundary point k = (0, 0, 1.5), so the holes' masses may differ from these.", "The gap of these bands, 2.15 eV, is well under HSE06's, 4.20, so their edges may be other states than the real ones, or have other shapes.", "The conduction band may be cerium's 4f, which r²SCAN misplaces.", "A check of the slopes at some points suggests that the interpolation makes the electrons about 9% too heavy.", "The remaining notes are on the crystal's structure and ground state.", "The crystal's relaxation moved far from the starting structure.", "The magnetic order is undecided, since the lowest states are too close to rank with confidence. The spins lie 7.7 Å or more apart and hardly couple, so they would be paramagnetic at all but the lowest temperatures."], "on_the_method": {"known_error": "We have no test on magnets or on bands as narrow as its electrons' and holes', whose masses depend strongly on the functional and the U, and whose real carriers often hop as small polarons."}}, "run_times": {"this_property": ["r²SCAN+U single point with band energies, 5 runs (10 atoms, 128 k-points, spin-polarised): from 35 s (bands at 1 k-point) to 2.5 min (bands at 320 k-points) on 16 vCPUs (Intel Xeon), summing to 7.4 min.", "BoltzTraP2, band interpolation and Boltzmann transport (10 atoms, 4 bands, 30 irreducible k-points): 4 s on 4 vCPUs (Intel Xeon).", "Together these used 2.0 vCPU-hours."]}}